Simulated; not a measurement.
{"material": "amorphous Al₅₂B₄₈ oxynitride with 24% N", "nominal_atomic_percent": {"Al": 22.23, "B": 20.52, "N": 13.74, "O": 43.51}, "how_its_cells_were_made": "The learned potential PET-MAD-S 1.6 cooled 6 melts of about 101 atoms (starting temperature 3300 to 3800 K) at 91 to 110 K/ps, with its pressure corrected to DFT's, to 45% of their starting temperature, and then to 300 K in a few ps. VASP, in r²SCAN+rVV10 without spin, then relaxed each glass's atoms and volume at 0 K. Springs kept the hot anions from pairing. So fast a quench leaves more disorder than a real glass has, and the composition may really crystallise or unmix.", "caution": "Some of these results are doubtful; see the notes after them.", "cell": "Number 4 of 6. One cell's values scatter about the glass's.", "atoms_in_the_cell": {"Al": 21, "B": 20, "N": 13, "O": 42}, "structure": {"method": "A learned potential's quench, last relaxed in r²SCAN+rVV10 by our DFT code.", "cubic_cell_side_angstrom": 9.975, "positions_angstrom": {"Al": [[5.36, 4.13, 8.05], [2.12, 9.25, 0.27], [9.77, 8.46, 1.83], [2.43, 4.58, 2.79], [9.09, 8.56, 5.87], [7.01, 7.33, 1.44], [7.8, 3.51, 3.4], [6.32, 8.63, 8.4], [4.19, 7.96, 5.68], [0.49, 3.76, 0.88], [6.24, 5.97, 3.72], [4.76, 3.12, 3.34], [2.29, 2.29, 5.11], [8.98, 7.6, 8.81], [0.5, 5.06, 8.03], [3.19, 9.79, 2.95], [1.61, 2.64, 7.75], [1.01, 1.45, 2.16], [2.92, 5.03, 5.82], [0.2, 4.28, 5.37], [1.52, 6.99, 4.2]], "B": [[4.16, 7.2, 2.43], [8.39, 5.38, 0.26], [6.84, 1.96, 5.61], [0.95, 9.83, 4.04], [3.68, 8.71, 8.13], [0.25, 0.12, 8.13], [0.18, 1.2, 5.96], [4.47, 1.86, 6.75], [9.09, 6.27, 3.68], [7.71, 4.84, 7.01], [6.51, 1.53, 7.73], [6.96, 9.65, 1.12], [1.04, 6.56, 1.6], [1.99, 7.4, 7.04], [7.36, 9.15, 3.77], [4.86, 0.72, 4.56], [8.28, 1.77, 1.23], [5.63, 5.68, 6.02], [4.25, 4.21, 0.69], [4.65, 8.76, 0.6]], "N": [[7.12, 9.16, 2.48], [1.58, 4.2, 6.71], [0.17, 9.94, 5.25], [3.97, 3.88, 1.91], [5.4, 1.52, 5.62], [4.62, 4.97, 6.63], [2.63, 6.95, 5.82], [0.33, 1.32, 7.37], [3.74, 9.0, 9.49], [4.0, 8.51, 1.88], [3.09, 1.9, 6.75], [0.15, 6.83, 2.7], [6.09, 8.7, 0.32]], "O": [[0.8, 9.93, 9.36], [7.51, 2.55, 2.0], [7.17, 5.92, 0.45], [7.0, 5.43, 5.95], [7.4, 2.1, 6.86], [2.0, 1.02, 3.85], [1.04, 3.66, 9.16], [1.28, 7.79, 0.92], [6.14, 4.22, 3.63], [1.59, 5.37, 1.28], [6.6, 0.31, 8.15], [3.19, 6.47, 3.1], [7.77, 6.62, 3.19], [9.61, 7.04, 4.98], [5.36, 6.74, 5.07], [1.85, 8.72, 3.8], [8.99, 4.75, 4.02], [3.36, 3.57, 4.41], [9.64, 1.99, 1.03], [5.44, 6.65, 2.31], [9.07, 4.69, 6.82], [1.36, 3.16, 2.33], [1.05, 6.77, 7.79], [4.42, 4.53, 9.45], [2.36, 0.54, 1.47], [7.52, 8.98, 5.03], [8.63, 8.1, 0.56], [4.64, 1.29, 3.31], [9.27, 5.86, 9.2], [7.65, 0.7, 0.6], [2.46, 8.65, 7.49], [4.31, 9.43, 4.65], [0.45, 2.43, 5.17], [7.57, 2.21, 4.54], [1.51, 5.14, 4.3], [7.52, 7.55, 7.84], [5.28, 2.29, 7.92], [9.51, 8.95, 7.65], [4.81, 8.35, 7.36], [8.93, 4.53, 1.13], [7.06, 4.43, 8.1], [0.08, 9.96, 2.74]]}}, "density": {"method": "The volume that VASP's r²SCAN+rVV10 gave after the learned potential's quench.", "known_error": "It was 4% from the measured density (root mean square) in 45 oxide glasses and dense films.", "g_per_cm3": 2.74}, "thermal_conductivity": {"method": "Calculated by the harmonic theory of Allen and Feldman, in r²SCAN+rVV10 without spin, by our plane-wave PAW DFT code. That relaxed the cell's atoms again at its volume, to 0.003 eV/Å, and found its force constants by perturbation theory, at 500 eV and Γ. They were interpolated to 4×4×4 wavevectors, with the long-ranged forces of the Born charges. A mode's diffusivity sums its couplings to the others by the heat flux, and we gave that sum's delta function a Gaussian's standard deviation of 1.8 meV, which is four spacings of the lower half of the modes. The modes have Bose–Einstein statistics, and the structure is frozen at every temperature. Anharmonicity, the long free paths of sound waves, any electrons' heat and a film's interfaces are left out.", "known_error": "It usually reads low, and it failed its check on films. For about 55 bulk oxide glasses at room temperature, it gave a median 0.8 of the measured value, and 0.65 to 1.1 for eight in ten. About a quarter of those were measured as diffusivities, which we multiplied by our own heat capacities. For 19 oxide and nitride films the median was 0.8 too, but that range was 0.5 to 1.6, and it predicted the changes between one laboratory's films no better than assuming none. In–Zn and In–Ga–Zn oxides read 0.45 to 0.75, and no oxide of Hf or Zr could be checked. Other temperatures are nearly unchecked, and the cold values can be much lower still, as Si₃N₄'s was at 100 K.", "cautions": ["Some of these results are doubtful; see the notes after them."], "at_300_k_w_per_m_k": 1.06, "along_x_y_and_z_at_300_k_w_per_m_k": [1.05, 1.06, 1.08], "by_temperature_w_per_m_k": {"100 K": 0.436, "150 K": 0.663, "200 K": 0.836, "250 K": 0.965, "300 K": 1.06, "400 K": 1.19, "500 K": 1.27, "600 K": 1.32}, "notes_on_the_results": {"cautions": ["In this cell, some interpolated modes away from Γ are imaginary, and are left out."]}}, "dielectric_response": {"method": "Perturbation theory in r²SCAN+rVV10 by our DFT code, on a shifted 2×2×2 mesh, with the ions' part from the harmonic modes at Γ. One soft mode can dominate that part in a cell.", "known_error": "These weren't themselves checked against measurements. In 356 oxide cells both constants were a median 2% above those of a method in VASP, whose static constant erred by about 25% against measured oxides. That one was 1.6 to 1.8 times too high for five of nine films with much La or Zr, and only 0.4 to 0.6 of the four highest measured constants, those of Nb₂O₅, SrTa₂O₆, LaLuO₃ and a bismuth borate.", "electronic_dielectric_constant": 2.94, "static_dielectric_constant": 9.19, "mean_born_charges_e": {"Al": 2.85, "B": 2.11, "N": -2.04, "O": -1.8}}, "notes_on_the_results": {"caution": ["In this cell, as last relaxed in r²SCAN+rVV10 by our DFT code, boron has only two neighbours within 2 Å at 2 of 20 sites. The learned potential's fast quench often leaves such atoms, which a real glass needn't have. In r²SCAN+rVV10, cells with them typically have a harmonic mode at 1,800 to 2,100 cm⁻¹, which cells without them lack."]}, "run_times": ["r²SCAN+rVV10 relaxation, perturbation theory with a field and Allen–Feldman sums in our DFT code (96 atoms): 270 s on 16 vCPUs (AMD EPYC)."]}